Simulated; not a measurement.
{"film": "amorphous In–Ga–Zn oxide (In:Ga:Zn = 1:2:1)", "defect": "an oxygen vacancy", "method": "Plane-wave PAW DFT in VASP 6.6.1, with the potentials In_d, Ga_d_GW, Zn, O and H, at 450 eV, in a periodic amorphous cell of about 72 metal atoms, made self-consistent at the one k-point (¼, ¼, ¼). Each run begins with a rough one in PBEsol, which in a charged cell gives a BRMIX warning, as it starts from neutral atoms. Every run is a single point at a structure that r²SCAN relaxed in our DFT code, in a cell that a learned potential had quenched. A defect's structure is a minimum from a search about one site. It needn't be the lowest there, nor its charge the stable one. The cell has one defect for about 100 O, and a uniform background cancels any charge. Its O are matched to the perfect film's by the least movement, which also names any vacant site, and a distance from the defect is from the nearest of that site and its H. r²SCAN and LAK are meta-GGAs, and HSE06 is a screened hybrid. A hyperfine coupling, as ESR or ENDOR sees it, is between the cell's one unpaired electron and a nucleus, with the atoms at rest, scalar relativity and no spin–orbit coupling. It has an isotropic (Fermi contact) part and a dipolar one, and its principal values include both. The core's polarisation is included for O, and left out for the metals. The nuclear g-factors are 5.586 for ¹H, −0.758 for ¹⁷O, 1.231 for ¹¹⁵In, 1.344 for ⁶⁹Ga and 0.350 for ⁶⁷Zn, from PySCF's table. An atom's spin is that within its own sphere, so the atoms' spins add up to less than one, and H's small sphere holds only about 37% of a neutral H atom's. The spread is the share of the atoms over which the spin lies, by the participation ratio of their spins' sizes. The pattern's standard deviation is that in field of all the ESR lines together, resolved splittings included, from the couplings of all the cell's In, Ga and H, taken as those isotopes, over all directions, at a g of 2 and in a much greater field. It isn't one line's width, and where one nucleus gives most of it, ESR may see separate lines. In, Ga and Zn count as bonded to O within 2.65, 2.35 and 2.5 Å, and to H within 2.45, 2.2 and 2.25, and H to O within 1.3.", "film's_making": "The film is modelled by 8 cubic, periodic and stoichiometric cells of 171 atoms, with no surface and no hydrogen of their own. A learned potential cooled each from a melt, at 10 K/ps from 1,900 to 700 K, at no pressure. r²SCAN relaxed the cells to zero pressure, though a cube keeps a shear stress of about 1 GPa, and aged them: it put a vacancy (neutral, and +2) or a proton at each O, or a hydride beside each metal atom, relaxed, undid that and relaxed again, and kept any form that was over 0.04 eV lower with no O–O or metal–metal bond. A wider search can still find lower ones. A sputtered or ALD film isn't made so, and its structure may differ.", "known_errors": "Such a form is almost never the stable one, and many sites have none. Of about 2,100, 99% lay over the mean of the two neighbouring charges in HSE06, and a neutral H atom by 1.7 to 3.2 eV. In eight small radicals in r²SCAN, each element's largest principal values were on average within 3% of those of PySCF with all electrons. In another, whose spin lies in a p orbital of O, r²SCAN's isotropic part there was 50% too large, and HSE06's 4%. At a Zn with spin in its d shell, the core's term that is left out can exceed the isotropic coupling. In six defects' cells in r²SCAN, four k-points moved the largest isotropic coupling by at most 3%, though in three the gap closed, so a larger cell, which wasn't tried, might not hold the electron so. LAK's and HSE06's values are at r²SCAN's structure, and would differ at their own. No second code has repeated a film.", "lab_check": "Against the largest principal values at ten nuclei, of interstitial Zn in ZnSe, H in CaF₂, muonium in MgO and the radicals ZnH, GaO and InO, HSE06's median miss was 5%, with eight within 30%, which passes our bars of 15% and three quarters. r²SCAN's was 5%, and LAK's 6%. But the only Ga and In among them, in GaO and InO, were 46 and 68% too small in HSE06, 30 and 44% in r²SCAN, and 10 and 12% in LAK. We found no measured coupling of a vacancy, or in a film.", "series": "Hyperfine couplings: oxygen vacancies in amorphous In–Ga–Zn oxide (In:Ga:Zn = 1:2:1)", "cell": {"name": "cell 6, site 119", "atoms_with_no_defect": "In18 Ga36 Zn18 O99", "side_Å": 13.02, "film's_density_g/cm³": 5.66}, "charge": "+1", "metals_about_the_vacant_site_in_the_perfect_film": "InGa2", "atoms_within_4_Å_of_the_defect_or_described_below,_by_their_numbers_in_this_cell,_xyz_in_Å": "the vacant site: 0.00 0.00 0.00; Ga 25: 1.43 -0.61 -0.34; O 140: -2.07 1.40 0.52; O 87: 2.42 0.99 -0.50; O 134: -0.93 -0.61 2.46; Ga 53: -1.50 -1.95 1.29; In 9: -0.94 2.51 -0.84; O 83: 0.02 -1.00 -2.72; In 4: -0.93 1.55 2.28; O 95: -2.56 -1.56 -0.16; O 104: 2.60 -1.28 1.01; O 130: 0.33 2.92 1.01; Zn 64: -3.07 0.22 -0.76; O 129: 2.00 -1.96 -1.53; O 75: -2.08 1.37 -2.17; O 169: -0.07 -3.07 1.27; Zn 55: 1.52 -2.40 2.24; Ga 49: 2.27 2.17 -1.91; O 99: 0.74 3.18 -1.86; Ga 39: -0.13 -2.83 -2.56; Zn 57: 3.69 0.44 0.97; In 14: -1.62 -0.12 -3.53; In 3: 3.56 -2.93 -0.56; In 17: 2.27 -1.19 -3.47", "electrons": "one more than O²⁻, OH⁻, H⁻ and H₂ need", "spin's_spread": {"r²SCAN": 0.023, "LAK": 0.024, "HSE06": 0.02}, "atom_with_the_most_spin_in_its_sphere": {"r²SCAN": "Ga 25", "LAK": "Ga 25", "HSE06": "Ga 25"}, "nuclei,_which_are_any_H_and_the_atoms_with_the_most_spin_or_contact_density": [{"nucleus": "⁶⁹Ga of atom 25", "neighbours": "O at 1.88, 1.89 and 1.91 Å; nearest metal Zn at 2.82 Å", "from_the_defect_Å": 1.59, "in_the_perfect_film": "O at 1.81, 1.85, 1.86 and 1.88 Å; nearest metal Zn at 2.75 Å", "moved_from_there_Å": 0.27, "spin_in_s,_p_and_d": {"r²SCAN": "0.163 0.128 -0.002", "LAK": "0.169 0.125 -0.004", "HSE06": "0.170 0.129 0.001"}, "isotropic_coupling_MHz": {"r²SCAN": 3179, "LAK": 3357, "HSE06": 3281}, "principal_values_MHz": {"r²SCAN": [3101, 3103, 3334], "LAK": [3274, 3276, 3520], "HSE06": [3199, 3202, 3441]}}, {"nucleus": "¹⁷O of atom 87", "neighbours_(and_how_many_O_each_metal_has)": "Ga at 1.84 Å (4 O), Ga at 1.89 Å (3 O), Zn at 2.02 Å (4 O)", "from_the_defect_Å": 2.66, "in_the_perfect_film": "Ga at 1.83 Å (4 O), Ga at 1.86 Å (4 O), Zn at 2.02 Å (4 O)", "moved_from_there_Å": 0.25, "spin_in_s,_p_and_d": {"r²SCAN": "0.007 0.059 0.000", "LAK": "0.008 0.063 0.000", "HSE06": "0.008 0.058 0.000"}, "isotropic_coupling_MHz": {"r²SCAN": -67.5, "LAK": -69.5, "HSE06": -68.0}, "principal_values_MHz": {"r²SCAN": [-55.2, -55.6, -91.6], "LAK": [-57.6, -57.6, -93.2], "HSE06": [-55.4, -56.0, -92.5]}}, {"nucleus": "¹⁷O of atom 104", "neighbours_(and_how_many_O_each_metal_has)": "Ga at 1.91 Å (3 O), Zn at 1.97 Å (4 O), Zn at 2.04 Å (4 O), In at 2.47 Å (6 O)", "from_the_defect_Å": 3.07, "in_the_perfect_film": "Ga at 1.88 Å (4 O), Zn at 1.98 Å (4 O), Zn at 2.04 Å (4 O), In at 2.48 Å (6 O)", "moved_from_there_Å": 0.15, "spin_in_s,_p_and_d": {"r²SCAN": "0.005 0.051 0.000", "LAK": "0.005 0.055 0.000", "HSE06": "0.005 0.050 0.000"}, "isotropic_coupling_MHz": {"r²SCAN": -45.3, "LAK": -46.7, "HSE06": -45.4}, "principal_values_MHz": {"r²SCAN": [-34.7, -35.0, -66.3], "LAK": [-36.4, -36.7, -67.2], "HSE06": [-34.6, -35.0, -66.6]}}, {"nucleus": "¹¹⁵In of atom 3", "neighbours": "O at 2.07, 2.07, 2.13, 2.22, 2.40 and 2.47 Å; nearest metal Ga at 3.11 Å", "from_the_defect_Å": 4.64, "in_the_perfect_film": "O at 2.08, 2.10, 2.14, 2.21, 2.35 and 2.48 Å; nearest metal Ga at 3.09 Å", "moved_from_there_Å": 0.08, "spin_in_s,_p_and_d": {"r²SCAN": "0.005 0.000 0.000", "LAK": "0.004 0.000 0.000", "HSE06": "0.005 0.001 0.000"}, "isotropic_coupling_MHz": {"r²SCAN": 148, "LAK": 119, "HSE06": 137}, "principal_values_MHz": {"r²SCAN": [147, 148, 150], "LAK": [118, 118, 120], "HSE06": [136, 136, 139]}}, {"nucleus": "⁶⁷Zn of atom 57", "neighbours": "O at 1.93, 1.98, 2.02 and 2.04 Å; nearest metal Ga at 2.82 Å", "from_the_defect_Å": 3.84, "in_the_perfect_film": "O at 1.91, 1.98, 2.02 and 2.04 Å; nearest metal Ga at 2.75 Å", "moved_from_there_Å": 0.15, "spin_in_s,_p_and_d": {"r²SCAN": "0.003 0.000 0.002", "LAK": "0.003 0.000 0.002", "HSE06": "0.003 0.000 0.002"}, "isotropic_coupling_MHz": {"r²SCAN": 13.9, "LAK": 11.4, "HSE06": 12.6}, "principal_values_MHz": {"r²SCAN": [13.3, 14.1, 14.2], "LAK": [10.8, 11.6, 11.8], "HSE06": [12.2, 12.7, 12.9]}}, {"nucleus": "¹¹⁵In of atom 17", "neighbours": "O at 2.10, 2.17, 2.17, 2.25, 2.28 and 2.38 Å; nearest metal Ga at 3.05 Å", "from_the_defect_Å": 4.31, "in_the_perfect_film": "O at 2.11, 2.16, 2.18, 2.25, 2.27 and 2.32 Å; nearest metal Ga at 3.04 Å", "moved_from_there_Å": 0.05, "spin_in_s,_p_and_d": {"r²SCAN": "0.004 0.000 0.000", "LAK": "0.004 0.000 0.000", "HSE06": "0.004 0.000 0.000"}, "isotropic_coupling_MHz": {"r²SCAN": 125, "LAK": 99, "HSE06": 110}, "principal_values_MHz": {"r²SCAN": [124, 124, 127], "LAK": [98, 98, 101], "HSE06": [109, 109, 112]}}], "ESR_pattern's_standard_deviation_mT": {"whole": {"r²SCAN": 128.9, "LAK": 135.2, "HSE06": 132.5}, "without_the_nucleus_that_adds_most": {"r²SCAN": 21.6, "LAK": 17.0, "HSE06": 19.2}}, "run_times": ["r²SCAN single point with spin, and hyperfine couplings, in VASP (170 atoms): 1,719 s on 16 vCPUs (AMD EPYC).", "LAK single point with spin, and hyperfine couplings, in VASP (170 atoms): 3,427 s on 16 vCPUs (Intel Xeon).", "HSE06 single point with spin, and hyperfine couplings, in VASP (170 atoms): 4,350 s on 32 vCPUs (AMD EPYC)."]}